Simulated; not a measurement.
{"formula": "CaHf15O31", "space_group": "P1", "property": "refractive index and optical absorption", "method": {"name": "r²SCAN by independent particles, moved to HSE06's gap, without excitons, local fields, phonons or spin–orbit coupling", "program": "dft", "known_error": "In our tests on 54 crystals with direct gaps over 1.2 eV, it missed the refractive index measured below the gap by 3% on average, while Abbe numbers were about a quarter too high, and absorption near the edge was often only half the measured."}, "notes": ["The remaining notes are on the crystal's structure and ground state.", "The gap in r²SCAN is typically 20 to 30% too narrow, by our tests."], "structure": {"cell": {"a": 7.315, "b": 7.329, "c": 10.08, "alpha": 89.95, "beta": 89.8, "gamma": 88.29}, "sites": [["Ca", "1a", 0.001, 0.0005, 0.0015], ["Hf", "1a", 0.0046, 0.0034, 0.5029], ["Hf", "1a", 0.2135, 0.7297, 0.2317], ["Hf", "1a", 0.2194, 0.7238, 0.7353], ["Hf", "1a", 0.2451, 0.259, 0.2308], ["Hf", "1a", 0.2482, 0.2575, 0.738], ["Hf", "1a", 0.4645, 0.9795, 0.0048], ["Hf", "1a", 0.4688, 0.9739, 0.5008], ["Hf", "1a", 0.4933, 0.507, 0.4924], ["Hf", "1a", 0.4977, 0.5135, 0.0029], ["Hf", "1a", 0.7039, 0.2452, 0.7256], ["Hf", "1a", 0.7159, 0.2257, 0.2333], ["Hf", "1a", 0.7436, 0.7317, 0.7307], ["Hf", "1a", 0.7486, 0.7597, 0.233], ["Hf", "1a", 0.9639, 0.478, 0.0063], ["Hf", "1a", 0.9716, 0.4703, 0.4952], ["O", "1a", 0.0799, 0.2611, 0.8914], ["O", "1a", 0.0995, 0.2424, 0.4059], ["O", "1a", 0.2185, 0.477, 0.6013], ["O", "1a", 0.2281, 0.4875, 0.0935], ["O", "1a", 0.2331, 0.8787, 0.4065], ["O", "1a", 0.2466, 0.0006, 0.1441], ["O", "1a", 0.247, 1.0012, 0.6396], ["O", "1a", 0.2563, 0.8699, 0.8979], ["O", "1a", 0.3368, 0.4997, 0.332], ["O", "1a", 0.3542, 0.4969, 0.8299], ["O", "1a", 0.472, 0.7232, 0.6334], ["O", "1a", 0.4731, 0.7336, 0.137], ["O", "1a", 0.4762, 0.1353, 0.338], ["O", "1a", 0.4895, 0.257, 0.0986], ["O", "1a", 0.4878, 0.1397, 0.8371], ["O", "1a", 0.4926, 0.2529, 0.594], ["O", "1a", 0.5959, 0.7474, 0.4049], ["O", "1a", 0.6164, 0.7632, 0.9047], ["O", "1a", 0.7136, 0.9864, 0.1091], ["O", "1a", 0.7222, 0.9802, 0.6365], ["O", "1a", 0.7285, 0.3944, 0.8949], ["O", "1a", 0.7275, 0.384, 0.3998], ["O", "1a", 0.733, 0.5025, 0.1358], ["O", "1a", 0.7417, 0.4954, 0.6304], ["O", "1a", 0.8361, 0.999, 0.3455], ["O", "1a", 0.9658, 0.2226, 0.6389], ["O", "1a", 0.9754, 0.6582, 0.8412], ["O", "1a", 0.9762, 0.2538, 0.1487], ["O", "1a", 0.9784, 0.6364, 0.3401], ["O", "1a", 0.9869, 0.7377, 0.1091], ["O", "1a", 0.9883, 0.7494, 0.6005]], "relaxed_in": "r²SCAN", "starting_structure": "a calculated one from the Open Quantum Materials Database"}, "values": {"refractive_index_at_long_wavelengths": 2.08, "electronic_permittivity": 4.31, "refractive_index_at_589_nm": 2.11, "refractive_index_at_589_nm_by_polarisation": {"at 29° from b": 2.09, "at 29° from a": 2.1, "at 9° from c": 2.14}, "birefringence_at_long_wavelengths": 0.043, "birefringence_at_589_nm": 0.046, "abbe_number": 47, "onset_of_direct_absorption_at_1_per_μm_eV": 5.19, "onset_above_band_gap_eV": 0.19, "onset_of_direct_absorption_at_10_per_μm_eV": 6.47, "direct_absorption_at_589_nm_per_μm": 0, "efficiency_of_an_ideal_solar_cell_0.5_μm_thick_by_direct_absorption_percent": 0.0}, "ground_state": {"method": "r²SCAN", "program": "dft", "energy_above_hull_meV_per_atom": 62, "magnetic_order": "none"}, "notes_on_the_results": {"notes": ["Every transition is moved up by 1.07 eV, which makes the least direct gap 5.01 eV, as in HSE06. That is also its band gap. The calculated cell is nearly 4 copies of a smaller one, whose bands it folds together, so the least direct gap here may be an indirect gap of that smaller cell.", "The transition across r²SCAN's least direct gap, at Γ in this cell's folded zone, is weak: its Kane energy 2|p|²/m is 0.06 eV, as a mean over polarisations. The first transition at that point whose mean Kane energy is 1 eV or more lies 1.95 eV higher.", "Some polarisation reaches 1 per μm at 5.09 eV, and at 5.40 eV all of them do, a spread of 0.31 eV. The first polarisation lies at 28° from b and the last at 47° from b, 43° apart.", "The onsets share the error of HSE06's gap. In our tests on crystals other than halides to which it gave 4 to 6 eV, HSE06 missed 14 measured band gaps by 0.4 eV on average, nearly always too narrow, and 28 edges of absorption by as much, either way."]}, "run_times": {"this_property": ["HSE06 single point with band energies (47 atoms, 12 k-points, bands at 6 k-points): 57 s on 32 vCPUs (AMD EPYC).", "r²SCAN single point with independent-particle optics (47 atoms, 36 k-points, 18-point k-mesh for the optics, 497 bands, k·p interpolation between the k-points): 74 s on 16 vCPUs (AMD EPYC).", "r²SCAN single point with independent-particle optics (47 atoms, 36 k-points, 1 k-point for the optics, 155 empty bands): 65 s on 16 vCPUs (AMD EPYC).", "Together these used 67 vCPU-minutes."]}}